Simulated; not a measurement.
{"material": "amorphous SiO₂/largely crystalline HfO₂ with an oxide layer of 75% Ac and 25% Gd", "family": "dipole layers between amorphous silica and largely crystalline hafnia", "design": {"dopant": "Gd", "codopant": "Ac", "share": 75}, "added_cations_1e14_per_cm2": {"Ac": 5.44, "Gd": 1.81}, "method": "Learned potentials made this structure. NEP89 quenched the two films, and PET-MAD relaxed them, and then, with every mass set to 25 u, melted the middle of the stack at 5000 K, held it at 3200 K for 4.5 ps, cooled it to 1400 K in 9 ps and then to 100 K, and relaxed it. r²SCAN in VASP at 420 eV (PAW, Γ point, dipole correction) then relaxed it for up to 12 steps, towards 0.12 eV/Å. Atoms tagged 0 stayed where the potentials put them, and those tagged 2 moved as one body. A threshold shift is the vacuum step of a blank, which is the same stack with a layer of HfO₂, less this stack's. The learned potential is poor for open 4f shells, so it melted Y in place of Gd, and only the DFT relaxation tells the two apart. There Gd is trivalent, with its 4f electrons held in the core, so their levels are left out of the gap. Our DFT code has no PAW file of Eu, Gd or Yb with 4f in the core, so VASP calculated these cells. The undoped ones are our DFT code's.", "check_against_measurements": "This method missed its check: for six elements, differences between mean shifts were 0.32 V off, where 0.25 was allowed and predicting no change gives 0.44. That supports a large change's direction, and not its size. The other quantities are unchecked. No measured shift was compared for Ac. Measured with Gd alone, in other stacks: about −0.35 V from a cap of unknown dose, though +0.11 V without the gate's silicon overlayer (Caraveo-Frescas et al., Applied Physics Letters, 2012).", "limits": "There is no silicon channel, gate metal or fixed charge, and the layer was put at the interface by hand. The potentials have no explicit long-range electrostatics. PET-MAD's energies favour large dipoles more than r²SCAN's do, so it probably exaggerates differences between layers. The slab's free faces can set its gap. The melt's height is fixed by an assumed volume for each oxide, which the added thickness mostly repeats.", "note": "This is one small glass. Its step scatters from glass to glass by 0.6 to 1.2 V, depending on the layer, so only the mean of many is a prediction. A state's shares are of its weight inside VASP's PAW spheres, and another division would give other shares.", "zero_of_the_shifts": "The blank only adds HfO₂ to HfO₂, which should shift nothing, yet its vacuum step lies 0.26 ± 0.05 V from that of the stack with no layer, for an unknown cause. So the zero of these shifts is unsure by about that much, and those from the blank were mostly more negative than the measured ones.", "threshold_shift_of_all_cells_V": {"mean": -0.62, "standard_error": 0.065, "cells": 128, "mean_from_the_stack_with_no_layer": -0.355}, "r2SCAN": {"vacuum_step_hafnia_less_silica_eV": -2.549, "slab_gap_eV": 2.675, "highest_filled_state_shares": {"O": 0.95, "Si": 0.0, "Hf": 0.0, "Ac": 0.05, "Gd": 0.0}, "lowest_empty_state_shares": {"O": 0.15, "Si": 0.0, "Hf": 0.84, "Ac": 0.0, "Gd": 0.0}, "threshold_shift_V": 1.533, "largest_force_left_eV_per_angstrom": 0.121, "dopants": {"Ac": {"effective_coordination_number": 5.68, "oxygen_bond_angstrom": 2.536, "share_of_its_oxygens_on_Si": 0.58, "share_of_its_oxygens_on_Hf": 0.52}, "Gd": {"effective_coordination_number": 5.87, "oxygen_bond_angstrom": 2.356, "share_of_its_oxygens_on_Si": 0.5, "share_of_its_oxygens_on_Hf": 0.6}}, "Si_O_Si_bridges": 39, "oxygens_on_one_Si": 18, "O_O_bonds": 0}, "structure_from_the_learned_potentials": {"cell_angstrom": [10.5, 10.5, 30.0], "elements": "O Si O O O Si Si Si Si O O Si O O O O Si O O O O O O Si O Si O O O O O Si O O O O Si O O Si O O Si O Si Si O O O Si Si Si Si O Si Si O Si O O O Si Si O O O O O O O O O O Hf O O O Hf Hf Hf O O O Hf O O O O Hf Hf Hf Hf O Hf Hf O O O O O Hf Hf O O O Hf Hf Hf O O O O O O O Hf O O O O O O O Hf O O Hf Hf Hf O O Hf O O O O Hf O O O O O O Hf O O O O O O Ac Ac Ac O O Ac O Gd O Gd Ac O Ac O", "tags": "10011101111111000001100011010111011110101011100001010001110100000111000122221112212121111111212211222121222122221112111221121212211122112211221211111111111111111111", "positions_angstrom": [[1.308, 10.395, 11.7], [4.524, 10.298, 5.943], [1.972, 4.996, 6.489], [3.139, 0.063, 9.736], [4.11, 6.484, 10.313], [1.166, 3.467, 11.171], [3.104, 3.962, 7.059], [0.828, 8.901, 12.004], [5.001, 7.744, 10.898], [0.734, 8.084, 10.635], [9.236, 6.476, 10.266], [7.328, 9.343, 16.331], [1.492, 2.124, 10.311], [7.513, 4.561, 10.864], [4.598, 0.019, 7.581], [3.506, 0.895, 5.279], [0.924, 6.164, 6.954], [7.426, 4.479, 6.336], [9.435, 8.549, 8.653], [3.773, 9.718, 14.411], [6.713, 2.159, 10.154], [1.912, 10.171, 6.884], [0.801, 6.593, 8.523], [9.848, 1.529, 6.287], [3.338, 6.203, 18.428], [8.958, 4.869, 10.168], [3.828, 8.836, 5.718], [1.654, 4.081, 17.193], [4.62, 3.964, 6.392], [1.119, 3.017, 12.729], [4.865, 4.013, 10.73], [10.297, 7.445, 9.48], [3.237, 8.404, 8.237], [6.892, 0.39, 12.147], [1.112, 4.862, 14.627], [4.206, 7.104, 14.122], [2.383, 0.88, 10.902], [7.57, 10.186, 7.536], [8.928, 1.87, 11.734], [2.565, 8.672, 6.763], [5.828, 9.69, 16.927], [9.697, 3.078, 6.693], [6.686, 3.813, 15.225], [4.079, 8.634, 11.946], [1.201, 3.256, 14.318], [2.15, 1.126, 6.162], [9.974, 0.565, 7.6], [9.91, 5.659, 6.57], [6.497, 2.114, 6.923], [3.657, 4.936, 10.086], [7.138, 0.727, 6.352], [7.736, 1.139, 10.948], [8.919, 4.444, 7.042], [8.658, 4.427, 8.66], [4.135, 9.626, 8.865], [6.322, 3.724, 10.068], [5.267, 8.862, 9.721], [3.583, 8.411, 13.464], [6.092, 4.233, 8.538], [6.986, 0.388, 19.336], [2.488, 2.455, 7.058], [8.942, 10.105, 8.418], [6.124, 3.7, 6.995], [1.508, 7.546, 6.28], [8.492, 1.073, 5.508], [6.335, 7.29, 11.629], [8.49, 0.138, 9.881], [10.259, 4.148, 10.762], [3.309, 4.565, 8.524], [6.03, 0.002, 5.407], [0.724, 1.404, 5.43], [2.322, 4.595, 10.951], [3.563, 2.703, 22.903], [5.313, 3.82, 23.184], [0.066, 5.23, 22.702], [5.306, 5.191, 24.653], [1.863, 9.16, 21.041], [6.996, 1.336, 20.975], [6.831, 5.042, 20.62], [7.066, 1.237, 24.293], [7.063, 10.48, 22.712], [2.022, 3.883, 20.868], [1.812, 10.44, 24.665], [0.553, 8.241, 14.881], [7.06, 7.954, 22.894], [5.002, 8.892, 21.021], [9.228, 1.476, 20.753], [6.948, 2.391, 14.439], [3.636, 7.275, 20.092], [3.581, 10.28, 20.403], [2.006, 4.849, 19.016], [2.935, 2.329, 17.05], [3.551, 5.231, 22.702], [9.295, 3.036, 19.58], [8.816, 3.818, 23.187], [8.809, 5.193, 24.654], [9.998, 8.775, 12.935], [5.255, 3.876, 21.107], [8.818, 10.441, 24.664], [5.313, 10.441, 24.667], [5.31, 9.071, 23.194], [3.602, 2.637, 20.463], [3.56, 10.479, 22.71], [2.03, 1.198, 20.572], [0.065, 2.704, 22.905], [3.556, 6.482, 24.288], [1.813, 3.821, 23.19], [0.199, 10.376, 20.61], [0.064, 10.481, 22.706], [0.059, 7.955, 22.897], [5.317, 2.384, 24.713], [1.805, 7.634, 24.717], [7.28, 3.107, 19.625], [8.114, 0.328, 16.601], [3.594, 3.542, 18.689], [3.564, 1.234, 24.293], [8.89, 4.296, 21.173], [7.185, 3.498, 16.763], [9.731, 6.885, 15.155], [1.816, 2.383, 24.721], [5.311, 7.631, 24.715], [10.29, 10.1, 18.696], [10.374, 4.824, 19.162], [7.058, 6.484, 24.283], [3.986, 1.086, 18.816], [7.056, 5.23, 22.698], [10.185, 6.009, 20.817], [8.811, 9.072, 23.19], [0.065, 1.232, 24.294], [9.74, 2.421, 17.788], [5.573, 6.448, 20.03], [10.243, 0.614, 17.056], [7.067, 2.705, 22.9], [8.806, 7.634, 24.714], [2.139, 7.956, 16.037], [1.593, 6.532, 20.325], [1.809, 9.072, 23.191], [3.558, 7.954, 22.903], [5.04, 1.257, 21.116], [7.693, 4.983, 14.653], [1.81, 5.192, 24.664], [8.814, 2.384, 24.72], [9.075, 9.169, 21.065], [0.059, 6.486, 24.287], [5.13, 4.219, 15.146], [3.433, 1.449, 11.937], [1.81, 0.734, 17.04], [7.939, 8.181, 17.248], [10.396, 9.992, 15.404], [7.362, 9.11, 14.728], [4.868, 1.328, 13.62], [8.799, 0.844, 13.767], [7.21, 8.48, 19.489], [4.521, 1.44, 16.252], [2.594, 2.739, 14.998], [9.642, 4.695, 16.19], [10.392, 2.544, 15.032], [3.574, 9.676, 16.736], [1.885, 8.228, 13.169], [6.341, 1.507, 17.513], [7.759, 7.148, 13.407], [8.36, 6.506, 20.212], [3.27, 5.623, 15.667], [3.518, 8.837, 18.9]]}, "structure_after_r2SCAN": {"cell_angstrom": [10.5, 10.5, 30.0], "elements": "O Si O O O Si Si Si Si O O Si O O O O Si O O O O O O Si O Si O O O O O Si O O O O Si O O Si O O Si O Si Si O O O Si Si Si Si O Si Si O Si O O O Si Si O O O O O O O O O O Hf O O O Hf Hf Hf O O O Hf O O O O Hf Hf Hf Hf O Hf Hf O O O O O Hf Hf O O O Hf Hf Hf O O O O O O O Hf O O O O O O O Hf O O Hf Hf Hf O O Hf O O O O Hf O O O O O O Hf O O O O O O Ac Ac Ac O O Ac O Gd O Gd Ac O Ac O", "tags": "10011101111111000001100011010111011110101011100001010001110100000111000122221112212121111111212211222121222122221112111221121212211122112211221211111111111111111111", "positions_angstrom": [[1.374, 10.434, 11.677], [4.524, 10.298, 5.943], [1.972, 4.996, 6.489], [3.154, 0.071, 9.719], [4.12, 6.495, 10.264], [1.19, 3.464, 11.179], [3.104, 3.962, 7.059], [0.938, 8.925, 11.948], [5.066, 7.733, 10.811], [0.795, 8.116, 10.581], [9.274, 6.483, 10.288], [7.537, 9.227, 16.197], [1.521, 2.153, 10.274], [7.542, 4.575, 10.87], [4.598, 0.019, 7.581], [3.506, 0.895, 5.279], [0.924, 6.164, 6.954], [7.426, 4.479, 6.336], [9.435, 8.549, 8.653], [3.897, 9.734, 14.305], [6.754, 2.191, 10.112], [1.912, 10.171, 6.884], [0.801, 6.593, 8.523], [9.848, 1.529, 6.287], [3.373, 6.241, 18.354], [8.986, 4.87, 10.165], [3.828, 8.836, 5.718], [1.755, 4.022, 17.154], [4.62, 3.964, 6.392], [1.134, 2.952, 12.724], [4.895, 4.048, 10.738], [10.315, 7.459, 9.475], [3.237, 8.404, 8.237], [6.922, 0.49, 12.148], [1.209, 4.777, 14.6], [4.318, 7.103, 14.024], [2.434, 0.928, 10.876], [7.57, 10.186, 7.536], [8.974, 1.923, 11.681], [2.565, 8.672, 6.763], [6.037, 9.596, 16.795], [9.697, 3.078, 6.693], [6.829, 3.845, 15.284], [4.175, 8.645, 11.859], [1.323, 3.175, 14.316], [2.15, 1.126, 6.162], [9.974, 0.565, 7.6], [9.91, 5.659, 6.57], [6.497, 2.114, 6.923], [3.668, 4.945, 10.082], [7.138, 0.727, 6.352], [7.769, 1.184, 10.924], [8.919, 4.444, 7.042], [8.658, 4.427, 8.66], [4.135, 9.626, 8.865], [6.343, 3.75, 10.064], [5.316, 8.858, 9.639], [3.7, 8.417, 13.374], [6.092, 4.233, 8.538], [7.074, 0.371, 19.198], [2.488, 2.455, 7.058], [8.942, 10.105, 8.418], [6.124, 3.7, 6.995], [1.508, 7.546, 6.28], [8.492, 1.073, 5.508], [6.408, 7.257, 11.496], [8.498, 0.142, 9.877], [10.289, 4.174, 10.781], [3.309, 4.565, 8.524], [6.03, 0.002, 5.407], [0.724, 1.404, 5.43], [2.35, 4.599, 10.979], [3.65, 2.672, 22.774], [5.4, 3.789, 23.055], [0.153, 5.199, 22.573], [5.393, 5.16, 24.524], [1.989, 9.097, 20.929], [7.077, 1.316, 20.816], [6.889, 5.029, 20.48], [7.153, 1.206, 24.164], [7.15, 10.449, 22.582], [2.108, 3.843, 20.789], [1.899, 10.409, 24.536], [0.673, 8.236, 14.78], [7.147, 7.923, 22.765], [5.085, 8.898, 20.95], [9.327, 1.435, 20.644], [7.094, 2.271, 14.799], [3.659, 7.305, 20.0], [3.67, 10.288, 20.31], [2.112, 4.832, 18.939], [3.153, 2.343, 16.997], [3.638, 5.2, 22.573], [9.384, 3.004, 19.492], [8.904, 3.787, 23.058], [8.897, 5.162, 24.525], [10.111, 8.798, 12.88], [5.345, 3.844, 21.015], [8.905, 10.41, 24.534], [5.4, 10.41, 24.538], [5.398, 9.04, 23.065], [3.7, 2.621, 20.37], [3.647, 10.448, 22.581], [2.082, 1.152, 20.537], [0.152, 2.672, 22.775], [3.644, 6.451, 24.158], [1.9, 3.79, 23.061], [0.294, 10.355, 20.47], [0.152, 10.45, 22.577], [0.146, 7.924, 22.768], [5.404, 2.352, 24.584], [1.892, 7.603, 24.588], [7.377, 3.06, 19.578], [8.364, 0.194, 16.483], [3.717, 3.596, 18.644], [3.651, 1.203, 24.164], [8.972, 4.274, 21.075], [7.35, 3.759, 16.848], [9.874, 6.863, 15.02], [1.903, 2.352, 24.592], [5.398, 7.6, 24.586], [10.51, 10.185, 18.558], [10.477, 4.779, 19.077], [7.145, 6.453, 24.154], [3.982, 1.152, 18.809], [7.143, 5.198, 22.569], [10.234, 5.978, 20.684], [8.898, 9.04, 23.061], [0.152, 1.201, 24.165], [9.672, 2.381, 17.696], [5.587, 6.422, 19.994], [10.462, 0.692, 16.885], [7.154, 2.673, 22.771], [8.894, 7.602, 24.585], [2.257, 7.942, 15.921], [1.644, 6.491, 20.257], [1.896, 9.04, 23.062], [3.646, 7.923, 22.774], [5.135, 1.24, 21.034], [7.816, 4.902, 14.532], [1.897, 5.16, 24.535], [8.901, 2.353, 24.591], [9.185, 9.119, 20.946], [0.146, 6.454, 24.158], [5.252, 4.16, 15.183], [3.496, 1.51, 11.884], [1.993, 0.793, 16.962], [8.106, 8.054, 17.139], [10.619, 10.001, 15.314], [7.591, 9.033, 14.594], [4.953, 1.43, 13.596], [8.949, 0.774, 13.695], [7.229, 8.443, 19.315], [4.693, 1.368, 16.253], [2.77, 2.706, 14.932], [9.759, 4.737, 16.176], [10.581, 2.406, 15.104], [3.736, 9.666, 16.611], [2.002, 8.237, 13.086], [6.716, 1.539, 17.231], [7.934, 7.037, 13.203], [8.405, 6.43, 20.036], [3.367, 5.62, 15.561], [3.684, 8.864, 18.811]]}, "run_times": ["melt and quench of 2 cells with the learned potential PET-MAD, 64 runs (164 atoms): 2,941 to 5,178 s each on 4 vCPUs (AMD EPYC, Intel Xeon).", "r²SCAN relaxation in VASP, 128 runs (164 atoms): 1,108 to 4,688 s each on 16 vCPUs (AMD EPYC, Intel Xeon).", "HSE06 single point in VASP, 4 runs (164 atoms): 1,620 to 2,258 s each on 16 vCPUs (AMD EPYC, Intel Xeon)."]}